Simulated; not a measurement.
{"formula": "ThVO4Br", "space_group": "C2/m", "property": "Bader charges", "method": {"name": "r²SCAN, with Bader's analysis of the density", "program": "our DFT code", "known_error": "In our tests on over 100 crystals, our DFT code's and VASP's mean charges of an element differed by 0.01 e in the median, and by about 0.3 e at most, in perchlorates, where our DFT code's match a calculation with all the electrons."}, "notes": ["Sites are numbered by element in the order of the structure's list, and are given only where an element's atoms differ by 0.05 e or more.", "A Bader charge is not an oxidation state: in a salt it's usually smaller, and in an alloy it also counts how the atoms share the space.", "Our own script averages the atoms' charges, and gives any maximum of the density on a bond between two like atoms of a non-metal or metalloid to those atoms.", "The values leave out spin–orbit coupling.", "The remaining notes are on the crystal's structure and ground state.", "In our tests on thirteen oxides of pentavalent V, the gap in r²SCAN was from 13% narrower than the measured one to 30% wider, and more often wider."], "values": {"mean_charges_e": {"Th": 2.82, "V": 2.3, "O": -1.12, "Br": -0.66}, "charges_of_unlike_sites_e": {"O1": -1.07, "O2": -1.06, "O3": -1.17}, "mean_basin_volumes_Å3": {"Th": 18.1, "V": 7.6, "O": 16.1, "Br": 34.8}}, "structure": {"cell": {"a": 10.499, "b": 7.199, "c": 6.871, "beta": 105.12}, "sites": [["Th", "4i", 0.2425, 0, 0.1358], ["V", "4i", 0.3642, 0, 0.7329], ["O", "4i", 0.2917, 0, 0.4833], ["O", "4i", 0.4709, 0, 0.2245], ["O", "8j", 0.1891, 0.3175, 0.1406], ["Br", "4i", 0.0187, 0, 0.7546]], "relaxed_in": "r²SCAN", "starting_structure": "a calculated one from the Alexandria database"}, "ground_state": {"method": "r²SCAN", "program": "our DFT code", "energy_above_hull_meV_per_atom": 0, "magnetic_order": "none"}, "run_times": {"this_property": ["Our DFT code, r²SCAN single point with Bader charges (14 atoms, 180 k-points): 6 s on 16 vCPUs (AMD EPYC)."]}}